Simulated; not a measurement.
{"material": "amorphous SiO₂/largely crystalline HfO₂ with an oxide layer of 75% Ce and 25% Dy", "family": "dipole layers between amorphous silica and largely crystalline hafnia", "design": {"dopant": "Ce", "codopant": "Dy", "share": 25}, "added_cations_1e14_per_cm2": {"Ce": 5.44, "Dy": 1.81}, "method": "Learned potentials made this structure. NEP89 quenched the two films, and PET-MAD relaxed them, and then, with every mass set to 25 u, melted the middle of the stack at 5000 K, held it at 3200 K for 4.5 ps, cooled it to 1400 K in 9 ps and then to 100 K, and relaxed it. r²SCAN in our DFT code at 500 eV (PAW, Γ point, dipole correction) then relaxed it for up to 12 steps, towards 0.12 eV/Å. Atoms tagged 0 stayed where the potentials put them, and those tagged 2 moved as one body. The undoped stacks' and crystalline oxides' values were calculated beforehand in our DFT code, with the same PAW files. A threshold shift is the vacuum step of a blank, which is the same stack with a layer of HfO₂, less this stack's. The learned potential is poor for open 4f shells, so it melted Y in place of Dy, and only the DFT relaxation tells the two apart. There Dy is trivalent, with its 4f electrons held in the core, so their levels are left out of the gap.", "check_against_measurements": "This method missed its check: for six elements, differences between mean shifts were 0.32 V off, where 0.25 was allowed and predicting no change gives 0.44. That supports a large change's direction, and not its size. The other quantities are unchecked. No measured shift was compared for Ce. Measured with Dy alone, in other stacks: about −0.25 V from a 1 nm cap, of which an unknown share reached the interface (Van Elshocht et al., Journal of Vacuum Science and Technology B 27, 209, 2009).", "limits": "There is no silicon channel, gate metal or fixed charge, and the layer was put at the interface by hand. The potentials have no explicit long-range electrostatics. PET-MAD's energies favour large dipoles more than r²SCAN's do, so it probably exaggerates differences between layers. The slab's free faces can set its gap. The melt's height is fixed by an assumed volume for each oxide, which the added thickness mostly repeats.", "note": "This is one small glass. Its step scatters from glass to glass by 0.6 to 1.2 V, depending on the layer, so only the mean of many is a prediction. A state's shares are as our DFT code divides it among the atoms, and another division would give other shares.", "caution": "Some of these results are doubtful; see the notes after them.", "zero_of_the_shifts": "The blank only adds HfO₂ to HfO₂, which should shift nothing, yet its vacuum step lies 0.26 ± 0.05 V from that of the stack with no layer, for an unknown cause. So the zero of these shifts is unsure by about that much, and those from the blank were mostly more negative than the measured ones.", "threshold_shift_of_all_cells_V": {"mean": -0.391, "standard_error": 0.057, "cells": 126, "mean_from_the_stack_with_no_layer": -0.13}, "r2SCAN": {"vacuum_step_hafnia_less_silica_eV": -1.69, "slab_gap_eV": 1.363, "highest_filled_state_shares": {"O": 0.94, "Si": 0.03, "Hf": 0.0, "Ce": 0.01, "Dy": 0.01}, "lowest_empty_state_shares": {"O": 0.05, "Si": 0.0, "Hf": 0.0, "Ce": 0.95, "Dy": 0.0}, "threshold_shift_V": 0.014, "largest_force_left_eV_per_angstrom": 0.055, "dopants": {"Ce": {"effective_coordination_number": 5.05, "oxygen_bond_angstrom": 2.24, "share_of_its_oxygens_on_Si": 0.32, "share_of_its_oxygens_on_Hf": 0.64}, "Dy": {"effective_coordination_number": 5.13, "oxygen_bond_angstrom": 2.249, "share_of_its_oxygens_on_Si": 0.58, "share_of_its_oxygens_on_Hf": 0.42}}, "Si_O_Si_bridges": 39, "oxygens_on_one_Si": 18, "O_O_bonds": 0}, "structure_from_the_learned_potentials": {"cell_angstrom": [10.5, 10.5, 29.0], "elements": "O O O O Si O O Si Si Si O O Si O O O O Si Si O O O O O Si Si O Si O O O O O Si Si Si O Si Si Si Si O O O O O O Si O O O O O O O O O O Si Si Si O O Si O O Si O O O Si O O O Hf O O Hf O O O Hf O O Hf O Hf Hf O O O O Hf Hf Hf O O O Hf Hf O O O O O O O Hf Hf Hf Hf O O Hf Hf O O O O Hf O O Hf Hf O Hf O Hf O O O Hf O O O O O O Hf O O O O O Ce O O Dy O O O O O O Ce Dy O O Ce O Ce Ce O O Ce O O", "tags": "01001011111001110110111010011010100000000111001001101010000100000110111021211212122221222112111221122222221111111222111112112112121212122222121111111111111111111111111", "positions_angstrom": [[6.782, 2.084, 7.242], [5.709, 5.54, 11.928], [2.41, 1.189, 8.039], [6.141, 0.869, 5.002], [8.282, 9.632, 11.747], [6.708, 7.78, 6.27], [1.401, 7.555, 12.34], [9.079, 2.438, 10.847], [9.984, 4.968, 9.492], [5.331, 6.73, 10.892], [2.226, 5.784, 16.564], [4.824, 8.987, 5.123], [7.979, 6.825, 6.688], [4.927, 1.459, 11.942], [4.676, 6.246, 9.502], [8.884, 8.797, 10.447], [10.348, 5.186, 7.924], [2.767, 0.262, 9.406], [8.243, 7.514, 9.646], [9.706, 1.882, 7.644], [1.874, 0.941, 10.567], [2.806, 9.712, 12.623], [0.778, 4.799, 10.486], [5.014, 4.557, 7.439], [5.518, 0.531, 10.817], [10.426, 5.354, 6.308], [1.465, 5.712, 5.856], [7.517, 2.446, 13.479], [2.178, 9.295, 9.03], [2.702, 5.34, 8.134], [9.181, 6.253, 10.164], [10.083, 3.88, 5.752], [9.034, 3.678, 9.788], [9.359, 0.531, 8.479], [7.016, 2.098, 5.629], [4.957, 0.007, 5.73], [5.346, 5.989, 5.18], [6.513, 0.741, 8.099], [1.21, 9.049, 7.762], [5.143, 7.518, 5.79], [9.977, 2.309, 6.098], [6.746, 7.394, 10.284], [7.821, 2.445, 11.855], [8.357, 8.603, 13.039], [9.336, 6.486, 5.813], [7.905, 10.429, 8.117], [4.255, 10.393, 9.963], [2.366, 6.455, 7.007], [0.948, 1.643, 5.763], [4.215, 7.651, 11.712], [6.249, 1.3, 9.574], [7.331, 5.355, 6.878], [6.742, 10.07, 11.405], [8.602, 1.874, 5.289], [4.086, 3.728, 9.813], [1.222, 7.476, 7.552], [6.362, 3.542, 5.229], [3.753, 7.246, 6.653], [2.174, 0.802, 6.443], [2.95, 8.086, 12.701], [5.979, 4.816, 6.159], [10.334, 9.829, 8.038], [5.356, 10.391, 7.328], [4.13, 4.898, 8.755], [1.809, 9.721, 6.415], [9.338, 0.201, 12.432], [0.936, 3.966, 11.887], [3.577, 0.885, 5.622], [9.28, 1.065, 10.003], [7.956, 6.169, 14.196], [2.485, 0.227, 18.308], [8.545, 7.534, 8.008], [7.635, 5.587, 22.171], [3.602, 4.429, 19.261], [2.383, 6.706, 22.468], [7.283, 1.004, 14.231], [9.332, 1.718, 20.373], [9.385, 1.454, 22.469], [9.374, 9.348, 19.647], [7.633, 8.113, 21.979], [3.155, 7.675, 14.26], [4.133, 4.122, 23.568], [4.125, 2.865, 21.985], [5.883, 8.078, 23.931], [2.383, 1.457, 22.469], [2.344, 1.853, 20.376], [5.885, 6.704, 22.463], [4.132, 9.371, 23.566], [2.386, 5.272, 23.998], [5.96, 9.287, 19.494], [2.013, 1.764, 14.501], [0.63, 8.112, 21.982], [9.465, 5.436, 18.753], [8.3, 6.991, 16.028], [0.924, 1.066, 16.013], [5.886, 5.27, 23.992], [0.631, 2.863, 21.987], [0.455, 10.06, 14.651], [8.888, 3.155, 16.333], [5.884, 1.455, 22.468], [9.384, 2.827, 23.94], [2.381, 8.079, 23.937], [5.883, 0.019, 23.994], [2.384, 0.021, 23.996], [4.133, 0.34, 22.176], [7.633, 2.862, 21.984], [9.442, 1.144, 15.97], [7.607, 2.615, 19.504], [4.193, 2.577, 19.812], [0.512, 2.601, 19.733], [4.311, 8.254, 19.865], [4.045, 7.064, 18.298], [8.232, 8.944, 15.899], [0.633, 9.368, 23.567], [7.634, 9.367, 23.565], [9.384, 0.017, 23.996], [0.585, 7.124, 18.271], [2.357, 7.03, 20.331], [6.286, 6.472, 16.265], [7.68, 8.306, 19.824], [9.466, 6.845, 20.366], [7.634, 0.338, 22.178], [2.338, 5.808, 18.602], [8.85, 10.209, 14.559], [9.383, 8.076, 23.934], [0.531, 8.302, 19.886], [2.204, 10.0, 16.845], [7.635, 4.121, 23.564], [5.853, 6.855, 20.297], [9.382, 5.27, 23.994], [2.397, 9.512, 19.424], [0.634, 4.119, 23.571], [1.172, 1.262, 18.214], [5.882, 2.83, 23.936], [5.944, 1.7, 20.398], [0.634, 0.336, 22.176], [0.636, 5.585, 22.178], [2.382, 2.829, 23.941], [9.386, 6.704, 22.465], [4.125, 8.115, 21.982], [5.682, 3.32, 18.539], [4.133, 5.589, 22.177], [9.472, 3.286, 18.443], [10.302, 7.238, 14.994], [9.976, 6.86, 12.938], [3.946, 3.121, 16.177], [3.883, 1.071, 18.347], [1.735, 7.91, 15.812], [6.123, 3.281, 13.615], [6.835, 3.88, 16.183], [0.523, 4.89, 13.166], [8.694, 3.188, 14.308], [2.307, 3.258, 12.298], [7.929, 7.043, 18.245], [1.426, 0.74, 12.594], [4.472, 3.523, 11.893], [9.216, 5.259, 16.773], [10.41, 2.682, 11.77], [5.625, 2.137, 16.541], [7.528, 1.842, 17.619], [5.898, 5.542, 18.274], [2.21, 4.077, 14.994], [0.557, 3.152, 16.145], [3.895, 4.784, 13.931], [5.947, 5.366, 14.328], [0.808, 4.614, 19.401], [7.671, 4.66, 19.454]]}, "structure_after_r2SCAN": {"cell_angstrom": [10.5, 10.5, 29.0], "elements": "O O O O Si O O Si Si Si O O Si O O O O Si Si O O O O O Si Si O Si O O O O O Si Si Si O Si Si Si Si O O O O O O Si O O O O O O O O O O Si Si Si O O Si O O Si O O O Si O O O Hf O O Hf O O O Hf O O Hf O Hf Hf O O O O Hf Hf Hf O O O Hf Hf O O O O O O O Hf Hf Hf Hf O O Hf Hf O O O O Hf O O Hf Hf O Hf O Hf O O O Hf O O O O O O Hf O O O O O Ce O O Dy O O O O O O Ce Dy O O Ce O Ce Ce O O Ce O O", "tags": "01001011111001110110111010011010100000000111001001101010000100000110111021211212122221222112111221122222221111111222111112112112121212122222121111111111111111111111111", "positions_angstrom": [[6.782, 2.084, 7.242], [5.903, 5.483, 11.771], [2.41, 1.189, 8.039], [6.141, 0.869, 5.002], [8.321, 9.655, 11.725], [6.708, 7.78, 6.27], [1.538, 7.551, 12.136], [9.131, 2.439, 10.818], [10.004, 4.97, 9.474], [5.432, 6.708, 10.812], [2.392, 5.87, 16.297], [4.824, 8.987, 5.123], [7.979, 6.825, 6.688], [4.923, 1.421, 11.941], [4.708, 6.245, 9.461], [8.946, 8.792, 10.449], [10.348, 5.186, 7.924], [2.808, 0.253, 9.369], [8.294, 7.534, 9.624], [9.706, 1.882, 7.644], [1.946, 0.996, 10.512], [2.947, 9.702, 12.473], [0.814, 4.812, 10.438], [5.014, 4.557, 7.439], [5.531, 0.509, 10.804], [10.426, 5.354, 6.308], [1.465, 5.712, 5.856], [7.589, 2.455, 13.393], [2.18, 9.297, 9.032], [2.702, 5.34, 8.134], [9.221, 6.266, 10.152], [10.083, 3.88, 5.752], [9.054, 3.692, 9.783], [9.359, 0.531, 8.479], [7.016, 2.098, 5.629], [4.957, 0.007, 5.73], [5.346, 5.989, 5.18], [6.513, 0.741, 8.099], [1.21, 9.049, 7.762], [5.143, 7.518, 5.79], [9.977, 2.309, 6.098], [6.794, 7.433, 10.216], [7.827, 2.434, 11.773], [8.402, 8.637, 13.015], [9.336, 6.486, 5.813], [7.905, 10.429, 8.117], [4.284, 10.357, 9.938], [2.366, 6.455, 7.007], [0.948, 1.643, 5.763], [4.366, 7.604, 11.687], [6.242, 1.31, 9.572], [7.331, 5.355, 6.878], [6.784, 10.078, 11.379], [8.602, 1.874, 5.289], [4.081, 3.717, 9.796], [1.222, 7.476, 7.552], [6.362, 3.542, 5.229], [3.753, 7.246, 6.653], [2.174, 0.802, 6.443], [3.054, 8.078, 12.583], [5.979, 4.816, 6.159], [10.334, 9.829, 8.038], [5.356, 10.391, 7.328], [4.13, 4.898, 8.755], [1.809, 9.721, 6.415], [9.406, 0.218, 12.378], [0.988, 3.981, 11.827], [3.577, 0.885, 5.622], [9.323, 1.062, 9.998], [8.137, 6.187, 13.947], [2.753, 0.348, 18.064], [8.545, 7.534, 8.008], [7.912, 5.703, 21.842], [3.872, 4.538, 18.945], [2.66, 6.822, 22.139], [7.41, 1.04, 14.195], [9.607, 1.823, 20.054], [9.662, 1.57, 22.14], [9.632, 9.451, 19.306], [7.91, 8.229, 21.65], [3.224, 7.693, 14.141], [4.41, 4.238, 23.239], [4.402, 2.982, 21.656], [6.161, 8.194, 23.602], [2.66, 1.573, 22.14], [2.62, 1.961, 20.06], [6.163, 6.82, 22.134], [4.41, 9.487, 23.237], [2.663, 5.388, 23.669], [6.231, 9.373, 19.159], [2.328, 1.798, 14.397], [0.908, 8.228, 21.653], [9.707, 5.539, 18.467], [8.491, 7.074, 15.774], [1.147, 1.149, 15.84], [6.164, 5.386, 23.662], [0.909, 2.979, 21.658], [0.657, 10.103, 14.524], [9.128, 3.278, 16.102], [6.162, 1.571, 22.139], [9.662, 2.943, 23.61], [2.658, 8.195, 23.608], [6.161, 0.135, 23.665], [2.662, 0.137, 23.666], [4.41, 0.456, 21.847], [7.91, 2.978, 21.655], [9.671, 1.258, 15.756], [7.868, 2.727, 19.203], [4.462, 2.69, 19.504], [0.782, 2.735, 19.456], [4.585, 8.346, 19.542], [4.309, 7.147, 17.986], [8.458, 9.028, 15.839], [0.911, 9.484, 23.238], [7.912, 9.483, 23.236], [9.662, 0.133, 23.667], [0.896, 7.322, 17.926], [2.622, 7.145, 20.013], [6.447, 6.656, 15.99], [7.947, 8.409, 19.497], [9.757, 6.967, 20.036], [7.912, 0.454, 21.848], [2.602, 5.918, 18.312], [9.036, 10.278, 14.476], [9.66, 8.192, 23.605], [0.801, 8.442, 19.57], [2.43, 10.082, 16.638], [7.913, 4.237, 23.235], [6.126, 6.954, 19.969], [9.66, 5.386, 23.664], [2.705, 9.655, 19.195], [0.912, 4.235, 23.242], [1.421, 1.362, 17.976], [6.16, 2.946, 23.607], [6.208, 1.789, 20.074], [0.912, 0.452, 21.847], [0.913, 5.701, 21.849], [2.66, 2.946, 23.612], [9.663, 6.82, 22.136], [4.402, 8.231, 21.653], [5.953, 3.421, 18.265], [4.41, 5.705, 21.848], [9.727, 3.41, 18.18], [10.407, 7.375, 14.75], [10.068, 6.916, 12.723], [4.239, 3.502, 15.969], [4.128, 1.224, 18.006], [1.804, 8.032, 15.67], [6.178, 3.246, 13.631], [7.07, 4.146, 16.033], [0.61, 4.945, 13.082], [8.787, 3.254, 14.115], [2.374, 3.293, 12.223], [8.174, 7.098, 17.945], [1.615, 0.772, 12.528], [4.563, 3.513, 11.833], [9.496, 5.384, 16.49], [10.462, 2.696, 11.742], [5.841, 2.325, 16.206], [7.772, 2.003, 17.287], [6.139, 5.622, 17.954], [2.395, 4.208, 14.783], [0.772, 3.234, 15.917], [4.045, 4.917, 13.645], [6.098, 5.459, 14.129], [1.071, 4.742, 19.09], [7.929, 4.764, 19.164]]}, "notes_on_the_results": {"known_limit": "Where our DFT code holds a lanthanide's 4f shell in the core, it uses pslibrary's PAW files with an added f projector. That projector was set by agreement with VASP, so a repeat in VASP isn't wholly independent. "}, "run_times": ["melt and quench of 2 cells with the learned potential PET-MAD, 64 runs (167 atoms): 2,269 to 6,037 s each on 4 vCPUs (AMD EPYC, Intel Xeon).", "r²SCAN relaxation in our DFT code, 127 runs (167 atoms): 453 to 4,989 s each on 16 vCPUs (AMD EPYC, Intel Xeon).", "HSE06 single point in our DFT code, 4 runs (167 atoms): 740 to 1,771 s each on 16 vCPUs (Intel Xeon).", "r²SCAN relaxation in our DFT code, with no result as it passed its time limit: 21,604 s on 16 vCPUs (Intel Xeon)."]}